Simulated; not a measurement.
{"formula": "Mn6CN2", "space_group": "P-31m", "property": "magnetic moments under pressure", "method": {"name": "r²SCAN, from cells of slightly less and more volume with the shape and atoms relaxed, at 0 K", "program": "dft", "known_error": "In our tests of r²SCAN on three strongly magnetic metals, the net moment's fall with pressure was within 12% of the measured one in two of them, but three times too small in YFe₂, and in 29 crystals whose d ln m/d ln V was 1 or more, another meta-GGA found no magnetic order in half, and typically differed by a factor of two in the rest."}, "notes": ["r²SCAN can give V, Cr or Mn moments that are too large, or that the real metal lacks, and may then make it far too soft. In one test, on ten metals in which a third or more of the atoms were of those elements and had at least 1 μB, three bulk moduli were 24 to 43% below the measured ones, and the rest within 18%.", "The remaining notes are on the crystal's structure and ground state.", "r²SCAN can give a metal moments that are too large, or that the real one lacks, and can choose the wrong order.", "r²SCAN's large moments on Mn made several metals' volumes over 5% too large in our tests."], "caution": "The crystal's structure or ground state is in some doubt; see the notes after the results.", "structure": {"cell": {"a": 4.985, "c": 4.574}, "sites": [["Mn", "6k", 0.3355, 0, 0.247], ["C", "1a", 0, 0, 0], ["N", "2d", "1/3", "2/3", 0.5]], "relaxed_in": "r²SCAN", "starting_structure": "a calculated one, made by putting other elements into a structure from the Materials Project or the Crystallography Open Database and relaxing it with the learned potential PET-OMat"}, "values": {"log_moment_slope_with_log_volume": 1.24, "hydrostatic_bulk_modulus_GPa": 90.9}, "ground_state": {"method": "r²SCAN", "program": "dft", "energy_above_hull_meV_per_atom": 38, "magnetic_order": "antiferromagnetic"}, "notes_on_the_results": {"notes": ["With 2% less and more volume (steps of 0.02 in ln V), and the shape and atoms relaxed, in the same magnetic order, the pressure changes by +1.88 and −1.76 GPa, which is a bulk modulus of 90.9 GPa. Each 1% of volume changes a by 0.33% and c by 0.33%.", "The integral of the spin density's size, which is 2.40 μB per atom, changes by −2.55% when squeezed and by +2.41% when stretched, so d ln m/d ln V is 1.24.", "The remaining notes are on the crystal's structure and ground state.", "In its magnetic order, a distortion strains the crystal by up to 1.2% and shifts atoms by up to 0.02 Å, which is averaged out in the structure that is given."]}, "run_times": {"this_property": ["r²SCAN relaxation in a fixed cell, 7 runs (18 atoms, 440 k-points, spin-polarised): from 41 s (3 steps) to 63 s (5 steps) on 16 vCPUs (AMD EPYC), summing to 6.2 min."]}}